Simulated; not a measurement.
{"formula": "PaNp2O6", "space_group": "Immm", "property": "Mössbauer parameters", "of": {"nucleus": "237Np"}, "method": {"name": "r²SCAN", "program": "dft", "known_error": "In our tests its isomer shifts missed 6 measured ones by 6 mm/s on average, of a range of 92."}, "notes": ["The parameters are for atoms at rest. They are calculated with harder PAW data than usual. Velocities are for the γ ray of 59.54 keV. They are calculated without the U, on the structure and in the magnetic order that r²SCAN+U gave. The coupling is eQVzz, for the ground level's tabulated quadrupole moment Q of +3886 mb (Stone, IAEA, INDC(NDS)-0833, 2021).", "The isomer shift is against NpAl₂, from the density at the nucleus by a straight line that is fitted to the measured shifts of 6 sites. So few sites, of which only one is in a metal, make the known error itself unsure. The one of Np(VI) was missed by 16 mm/s when it was left out of the fit. We haven't compared this nucleus's calculated couplings with measured ones.", "Spin–orbit coupling is left out, which can move the gradients at and beside Pa and Np. In our tests it moved some heavy elements' by next to nothing, and Bi's in Bi₂Se₃ by over half.", "The gradients are those of the magnetic state, whose order, uneven filling of the orbitals or slight distortion can give a site a gradient or an asymmetry that the structure's symmetry forbids.", "The remaining notes are on the crystal's structure and ground state.", "Few compounds of Pa have been made, so a missing competing phase is likelier than usual.", "The ground state's moments on neptunium are the spins alone, without the orbital moments that spin–orbit coupling brings. The real moments on neptunium, and their order, may be quite different, or they may vanish.", "r²SCAN+U can choose the wrong magnetic order, or give one to a crystal that really has none."], "caution": "The crystal's structure or ground state is in some doubt; see the notes after the results.", "values": {"sites": {"Np": {"isomer_shift_mm_per_s": 11, "quadrupole_coupling_mm_per_s": null}}}, "structure": {"cell": {"a": 3.848, "b": 5.475, "c": 11.605}, "sites": [["Pa", "2a", 0, 0, 0], ["Np", "4i", 0, 0, 0.3335], ["O", "4h", 0, 0.2635, 0.5], ["O", "8l", 0, 0.2443, 0.1602]], "relaxed_in": "r²SCAN+U (U = 1 eV on Np)", "starting_structure": "a calculated one from the Alexandria database"}, "ground_state": {"method": "r²SCAN+U", "program": "dft", "energy_above_hull_meV_per_atom": 6, "magnetic_order": "antiferromagnetic", "kind_of_order_is_decided_in_this_method": false}, "notes_on_the_results": {"notes": ["At Np the calculation gives a quadrupole coupling eQVzz of −5.26 mm/s, from Vzz = −2.69 towards a neighbouring O and η = 0.17, with Vzz in 10²¹ V/m².", "No quadrupole coupling is given as a value, since the f shell may be partly filled, and this calculation can't be relied on for which of its orbitals are filled.", "No hyperfine field is given, since at Np it usually comes mostly from the 5f electrons' orbital moment, which needs spin–orbit coupling.", "The remaining notes are on the crystal's structure and ground state.", "The magnetic order is undecided, since the lowest states are too close to rank with confidence.", "An order of the f orbitals shifts atoms by up to 0.01 Å, which is averaged out in the structure that is given.", "The electrons with a U may settle in several states, and this is the lowest that a search found in this cell.", "r²SCAN puts the filled 5f levels of protactinium too high and the empty ones too low, which can close a gap. Such salts are usually insulators, so the real crystal may well have a gap."]}, "run_times": {"this_property": ["r²SCAN single point (18 atoms, 40 k-points, spin-polarised): 1.9 min on 4 vCPUs (Intel Xeon).", "r²SCAN single point (18 atoms, 378 k-points, spin-polarised): 82 s on 16 vCPUs (AMD EPYC).", "r²SCAN single point with electric field gradients, 2 runs (18 atoms, spin-polarised, 800 eV cutoff): 5.9 min (792 k-points) and 10 min (378 k-points) on 16 vCPUs.", "Together these used 4.7 vCPU-hours."]}}